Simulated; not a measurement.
{"formula": "CoNb4Te4", "space_group": "Pbam", "property": "magnetic ground state among collinear orders", "method": {"name": "r²SCAN+rVV10", "program": "dft", "known_error": "On metals of V to Ni other than oxides and halides in our tests, it told rightly whether a magnet has a net moment or is an antiferromagnet in 82 of 96, made strong magnets' net moments 14% too large on average, and gave moments to 13 of 22 that have no magnetic order. Its competing phases and elements may have used any of our builds. Put on one zero, their energies agreed within 0.13 meV per atom in nine of ten, but about one magnetic run in fifty ended in another state."}, "notes": ["The moments are spins alone, and a site's is that within a sphere whose radius is about 0.4 of its atom's shortest bond.", "The values with spin–orbit coupling rest on a further run, with no atom moved and the spins started along c. All the others leave it out.", "Plain r²SCAN's moments in the antiferromagnetic metals that we tested were about right where the measured ones are large, but 1 to 2 μB too high where those are about 2 μB or less. Plain r²SCAN also gives moments, small or large, to many metals that have no magnetic order."], "caution": "Some of these results are doubtful; see the notes after them.", "structure": {"cell": {"a": 10.575, "b": 18.343, "c": 4.823}, "sites": [["Co", "4e", 0, 0, 0.25], ["Nb", "4g", 0.0649, 0.1204, 0], ["Nb", "4g", 0.2108, 0.964, 0], ["Nb", "4h", 0.1031, 0.8892, 0.5], ["Nb", "4h", 0.1942, 0.06, 0.5], ["Te", "4g", 0.1673, 0.6022, 0], ["Te", "4g", 0.1746, 0.8114, 0], ["Te", "4h", 0.1069, 0.2065, 0.5], ["Te", "4h", 0.142, 0.4365, 0.5]], "relaxed_in": "r²SCAN+rVV10", "starting_structure": "a calculated one from the Materials Cloud three-dimensional crystals database, as copied in the data set Massive Atomic Diversity"}, "values": {"magnetic_order": "antiferromagnetic", "kind_of_order_is_decided_in_this_method": true, "net_moment_μB_per_formula_unit": 0.0, "site_moments_μB": {"Co": [1.32, -1.32]}, "with_spin_orbit": {"sizes_of_spin_moments_μB": {"Co": 1.28}}, "without_it_on_the_same_k_points": {"sizes_of_spin_moments_μB": {"Co": 1.33}}, "list_of_orders": [{"order": "the ground state's order (spins opposed in all of the Co–Co pairs at 2.40 Å and 2/3 at 10.60 Å)", "energy_meV_per_magnetic_atom": -7.4}, {"order": "spins opposed in all of the Co–Co pairs at 2.40 Å and 1/3 at 10.60 Å", "energy_meV_per_magnetic_atom": -5.7}, {"order": "spins opposed in all of the Co–Co pairs at 2.40 Å and none at 10.60 Å", "energy_meV_per_magnetic_atom": -5.2}, {"order": "spins opposed in half of the Co–Co pairs at 2.40 Å and 2/3 at 10.60 Å (0.3 μB on Co)", "energy_meV_per_magnetic_atom": -5.0}, {"order": "no moments", "energy_meV_per_magnetic_atom": 0}]}, "ground_state": {"method": "r²SCAN+rVV10", "program": "dft", "energy_above_hull_meV_per_atom": 0}, "notes_on_the_results": {"notes": ["By their coarse meshes of k-points, the list's energies can be several meV off.", "Spins are opposed in all of the Co–Co pairs at 2.41 Å. The spins form alternating (011) layers, 2.3 Å apart.", "This is the lowest state found from 24 collinear starts. The list's distances and energies, per Co, are from rougher runs with fewer k-points, on the structure relaxed from parallel spins. With the two compared states relaxed and with the full k-points, this state lies 11.0 meV per Co below the state without moments. The list leaves out further states, from −4.9 up."]}}